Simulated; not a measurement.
{"formula": "LaCu2Ag", "space_group": "R-3m", "property": "plasma frequency and Fermi velocity", "method": {"name": "r²SCAN", "program": "The DFT code and BoltzTraP2 26.3.1", "known_error": "In our tests on 28 metals, its plasma frequencies missed the measured ones by 13% in the median and were mostly too high, most of all in the magnets Fe and FeSn, at 1.7 and 2.6 times the measured."}, "notes": ["BoltzTraP2 interpolated the bands from 765 irreducible k-points. The sums over the Fermi surface are at 300 K, without spin–orbit coupling. The plasma frequency is Drude's, unscreened. All electrons are taken to have one mean free path λ, which isn't calculated. Correlations that make electrons heavier are left out."], "structure": {"cell": {"a": 4.432, "c": 14.274}, "sites": [["La", "3a", 0, 0, 0], ["Cu", "6c", 0, 0, 0.2044], ["Ag", "3b", 0, 0, 0.5]], "relaxed_in": "r²SCAN", "starting_structure": "a calculated one from the Alexandria database"}, "values": {"plasma_frequency_eV": 4.5, "rms_fermi_velocity_1e5_m_per_s": 4.81, "resistivity_times_mean_free_path_1e-16_ohm_m2": 13.1, "lowest_plasma_frequency_eV": 2.97, "highest_plasma_frequency_eV": 5.09, "resistivity_times_mean_free_path_along_best_axis_1e-16_ohm_m2": 10.6, "resistivity_times_mean_free_path_along_worst_axis_1e-16_ohm_m2": 24.7}, "ground_state": {"method": "r²SCAN", "program": "dft", "energy_above_hull_meV_per_atom": 77, "magnetic_order": "none"}, "notes_on_the_results": {"notes": ["The plasma frequency is 5.09 eV in the ab plane and 2.97 along c, with a root mean square of 4.50. On their own k-mesh, these sums have 0.67 states per eV and atom at the Fermi level.", "The resistivity times λ is 10.6 × 10⁻¹⁶ Ω m² in the ab plane and 24.7 along c, with a harmonic mean of 13.1."]}, "run_times": {"this_property": ["r²SCAN single point with band energies, 4 runs (4 atoms, 675 k-points): from 11 s (bands at 111 k-points) to 21 s (bands at 320 k-points) on 4 vCPUs (Intel Xeon), summing to 69 s.", "r²SCAN single point with band energies (4 atoms, 675 k-points, bands at 765 k-points): 8 s on 16 vCPUs (Intel Xeon).", "BoltzTraP2, band interpolation and Boltzmann transport, 3 runs (4 atoms): from 7 s (3 bands, 111 irreducible k-points) to 9 s (4 bands, 765 irreducible k-points) on 4 vCPUs (AMD EPYC), summing to 24 s.", "Together these used 8.3 vCPU-minutes."]}}